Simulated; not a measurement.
{"series": "On bare β-Ga₂O₃(010), one Ga atom takes one hfac after another", "what_changes": "their number", "about": "These values are gathered from the members' own records, and the series may have further members that aren't given here. A pair of members is compared in the methods that have both. The methods disagree on it if two put it in opposite orders, each by more than any stated margin, and it's otherwise too close to tell if one is within that margin. Signs are counted likewise. A percentage is null where the mean size is within the margin. Agreement between methods doesn't show that they're right.", "quantities": [{"quantity": "the energy to take up the last ligand from its acid, in eV", "methods_and_checks": ["A model of a step in thermal atomic layer etching. Materials and reagents are varied systematically, so this pair needn't be a known or workable etch. Each value is the energy of its equation's right side less the left, so a large positive one is a very unfavourable step. What isn't in square brackets is a gas. Each gas is the one written molecule, though some would condense or form dimers, as those of Al and Ga do strongly. Plane-wave PAW DFT, with no zero-point terms. Learned potentials proposed the structures, r²SCAN+rVV10 converged them, and any other method is a single point on those. RPBE has no dispersion term, so can put a state that dispersion binds, as it does a large adsorbed molecule, far too high. This sort missed our check against whether acetylacetone etches oxide powders continuously, a little or not at all, which tests only an order. Over 9 cases, the energy of an atom's whole removal from one flat face in r²SCAN+rVV10 put 7 of 20 like pairs (35%) in the measured order, where the mark was 75% and chance gives 50%. So these energies alone don't tell which oxides an acid etches. No other acid was tested. Split afterwards, 4 of 6 pairs of one valence were right, but only 3 of the other 14. The likely reason is that these energies lack the entropy of the gas that is used up, and so favour a metal that takes more ligands. With two or more ligands on the atom, one search alone can miss a far lower form. "], "members": [{"member": "1", "note": "[surface] + Hhfac → [Ga with 1 hfac, 1 H]. With 1 hfac, 1 of the surface's own O has changed site. That state's energy includes this, on which the methods can differ much. hfac is hexafluoroacetylacetonate. By a learned potential, the surface with 1 hfac on its Ga atom and 1 H on its O atoms is metastable by about 0.4 eV. The whole face can rebuild to a lower form.", "r²SCAN+rVV10": -3.53, "HSE06-D3(BJ)": -3.41, "rev-vdW-DF2": -2.89, "RPBE": -1.81, "ωB97M-V": -3.53}, {"member": "2", "note": "[Ga with 1 hfac, 1 H] + Hhfac → [Ga with 2 hfac, 2 H]. With 1 hfac, 1 of the surface's own O has changed site. That state's energy includes this, on which the methods can differ much. With 2 hfac, 1 of the surface's own O has changed site. That state's energy includes this, on which the methods can differ much. With 2 hfac, the Ga atom has moved 3.7 Å from its site, and is already partly removed. hfac is hexafluoroacetylacetonate. By a learned potential, the surface with 1 hfac on its Ga atom and 1 H on its O atoms is metastable by about 0.4 eV. The whole face can rebuild to a lower form. Its own record lists a doubt.", "r²SCAN+rVV10": -2.39, "HSE06-D3(BJ)": -2.13, "rev-vdW-DF2": -2.05, "RPBE": -1.19, "ωB97M-V": -2.35}, {"member": "3", "note": "[Ga with 2 hfac, 2 H] + Hhfac → [Ga with 3 hfac, 3 H]. With 2 hfac, 1 of the surface's own O has changed site. That state's energy includes this, on which the methods can differ much. With 2 hfac, the Ga atom has moved 3.7 Å from its site, and is already partly removed. With 3 hfac, 1 of the surface's own O has changed site. That state's energy includes this, on which the methods can differ much. With 3 hfac, the Ga atom has moved 3.5 Å from its site, and is already partly removed. hfac is hexafluoroacetylacetonate. By a learned potential, the surface with 2 hfac on its Ga atom and 2 H on its O atoms is metastable by about 0.3 eV. The whole face can rebuild to a lower form. Its own record lists a doubt.", "r²SCAN+rVV10": -2.69, "HSE06-D3(BJ)": -2.41, "rev-vdW-DF2": -2.14, "RPBE": -0.17, "ωB97M-V": -2.9}], "agreement": {"margin": 0.03, "all methods but RPBE": {"on_each_member's_sign": {"agree": 3, "disagree": 0}, "on_each_pair's_order": {"agree": 3, "disagree": 0}}, "all methods": {"on_each_member's_sign": {"agree": 3, "disagree": 0}, "on_each_pair's_order": {"agree": 2, "disagree": 1}}, "HSE06-D3(BJ) against r²SCAN+rVV10": {"on_each_member's_sign": {"agree": 3, "disagree": 0}, "on_each_pair's_order": {"agree": 3, "disagree": 0}, "mean_difference": 0.22, "mean_absolute_difference_as_percent_of_the_mean_size": 7.7, "mean_absolute_difference_in_changes_between_members_as_percent_of_their_mean_size": 14.0}, "rev-vdW-DF2 against r²SCAN+rVV10": {"on_each_member's_sign": {"agree": 3, "disagree": 0}, "on_each_pair's_order": {"agree": 3, "disagree": 0}, "mean_difference": 0.51, "mean_absolute_difference_as_percent_of_the_mean_size": 17.8, "mean_absolute_difference_in_changes_between_members_as_percent_of_their_mean_size": 26.3}, "ωB97M-V against r²SCAN+rVV10": {"on_each_member's_sign": {"agree": 3, "disagree": 0}, "on_each_pair's_order": {"agree": 3, "disagree": 0}, "mean_difference": -0.0567, "mean_absolute_difference_as_percent_of_the_mean_size": 2.9, "mean_absolute_difference_in_changes_between_members_as_percent_of_their_mean_size": 21.9}, "RPBE against r²SCAN+rVV10": {"on_each_member's_sign": {"agree": 3, "disagree": 0}, "on_each_pair's_order": {"agree": 2, "disagree": 1}, "mean_difference": 1.81, "mean_absolute_difference_as_percent_of_the_mean_size": 63.2, "mean_absolute_difference_in_changes_between_members_as_percent_of_their_mean_size": 115.8}}}]}